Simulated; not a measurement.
{"formula": "CaMnMo2O8", "space_group": "I-4m2", "property": "Bader charges", "method": {"name": "r²SCAN+U (U = 1.7 eV on Mn and 2.7 eV on Mo), with Bader's analysis of the density", "program": "our DFT code", "known_error": "In our tests on over 100 crystals, our DFT code's and VASP's mean charges of an element differed by 0.01 e in the median, and by about 0.3 e at most, in perchlorates, where our DFT code's match a calculation with all the electrons."}, "notes": ["A Bader charge is not an oxidation state: in a salt it's usually smaller, and in an alloy it also counts how the atoms share the space.", "Our own script averages the atoms' charges, and gives any maximum of the density on a bond between two like atoms of a non-metal or metalloid to those atoms.", "The remaining notes are on the crystal's structure and ground state.", "In our tests on oxides of divalent Mn or Ni, the gap in r²SCAN with a U was mostly too narrow, by up to 1.8 eV.", "r²SCAN+U can choose the wrong magnetic order, or give one to a crystal that really has none."], "values": {"mean_charges_e": {"Ca": 1.65, "Mn": 1.65, "Mo": 2.74, "O": -1.1}, "mean_basin_volumes_Å3": {"Ca": 11.3, "Mn": 10.7, "Mo": 10.7, "O": 15.7}}, "structure": {"cell": {"a": 7.15, "c": 6.593}, "sites": [["Ca", "2a", 0, 0, 0], ["Mn", "2c", 0, 0.5, 0.25], ["Mo", "2b", 0, 0, 0.5], ["Mo", "2d", 0, 0.5, 0.75], ["O", "8i", 0.1978, 0, 0.6625], ["O", "8i", 0.3074, 0, 0.0839]], "relaxed_in": "r²SCAN+U (U = 1.7 eV on Mn and 2.7 eV on Mo)", "starting_structure": "a calculated one from the Alexandria database"}, "ground_state": {"method": "r²SCAN+U", "program": "our DFT code", "energy_above_hull_meV_per_atom": 82, "magnetic_order": "antiferromagnetic"}, "run_times": {"this_property": ["Our DFT code, r²SCAN+U single point with Bader charges (24 atoms, 108 k-points, spin-polarised): 19 s on 16 vCPUs (AMD EPYC)."]}}